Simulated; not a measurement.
{"formula": "Ba2BiNbO6", "space_group": "R-3", "property": "Seebeck coefficient against doping and temperature", "of": {"carriers": "electrons"}, "method": {"name": "Boltzmann equation at a constant relaxation time, on HSE06's bands with spin–orbit coupling, as our own script fitted them to its levels and r²SCAN's", "program": "The DFT code and BoltzTraP2 26.3.1", "known_error": "In our only tests with gaps over 1 eV in r²SCAN, on three oxides and TiCoSb, whose gaps reach 2.2 eV, it fell short of all 14 measured coefficients, typically by a third."}, "notes": ["BoltzTraP2 interpolated the bands from 234 k-points that symmetry leaves distinct, and misses further points near the edges by about 1 meV.", "Each mass is that of one parabolic band with as many electrons and the same conductivity or Seebeck coefficient.", "The values without an axis are for grains of all orientations side by side.", "While one sign of carrier conducts, the coefficient depends on how the relaxation time changes with energy, and not on its length. The second set of values has scattering in proportion to the density of states, which in doped crystals missed measurements by more, nearly always falling short, and sometimes had the wrong sign.", "The highest power factor is sought among the dopings of 10¹⁷ to 10²¹ per cm³ that give the coefficient the carriers' own sign, and leave the Fermi level within 0.5 eV of the gap.", "Doping only moves the Fermi level in the static crystal's bands, which is crude at 10²¹ per cm³. Phonon drag and polarons are left out, and whether the crystal can be so doped or so heated isn't calculated.", "The remaining notes are on the crystal's structure and ground state.", "With spin–orbit coupling a gap in r²SCAN is usually too narrow, so it needn't be nearer the real one than the gap without."], "values": {"net_doping_per_cm3": [1e+18, 1e+19, 1e+20, 1e+21], "seebeck_coefficient_microvolt_per_K": {"300 K": [-503, -307, -134, -45], "600 K": [-606, -409, -221, -86], "900 K": [-670, -472, -279, -117]}, "seebeck_coefficient_with_scattering_by_density_of_states_microvolt_per_K": {"300 K": [-445, -252, -85, -6], "600 K": [-536, -338, -152, -21], "900 K": [-592, -394, -201, -45]}, "seebeck_coefficient_by_axis_microvolt_per_K": {"a": {"300 K": [-503, -308, -135, -46], "600 K": [-608, -411, -224, -88], "900 K": [-672, -475, -282, -119]}, "c": {"300 K": [-502, -307, -132, -42], "600 K": [-602, -405, -217, -82], "900 K": [-665, -467, -274, -113]}}, "conductivity_over_relaxation_time_1e18_per_ohm_m_s": {"300 K": [0.056, 0.56, 5.3, 39], "600 K": [0.05, 0.5, 4.8, 37], "900 K": [0.043, 0.43, 4.1, 33]}, "conductivity_over_relaxation_time_by_axis_1e18_per_ohm_m_s": {"a": {"300 K": [0.053, 0.53, 5.1, 39], "600 K": [0.048, 0.48, 4.6, 36], "900 K": [0.041, 0.41, 4.0, 33]}, "c": {"300 K": [0.062, 0.62, 5.8, 40], "600 K": [0.054, 0.54, 5.1, 37], "900 K": [0.045, 0.45, 4.4, 34]}}, "fermi_level_above_the_conduction_band_bottom_eV": {"300 K": [-0.09, -0.02, 0.06, 0.25], "600 K": [-0.23, -0.11, 0.02, 0.24], "900 K": [-0.41, -0.23, -0.04, 0.21]}, "conductivity_mass_in_electron_masses": {"300 K": [0.5, 0.5, 0.53, 0.72], "600 K": [0.57, 0.57, 0.59, 0.77], "900 K": [0.66, 0.66, 0.68, 0.86]}, "seebeck_mass_in_electron_masses": {"300 K": [1.1, 1.1, 1.1, 1.5], "600 K": [1.2, 1.2, 1.2, 1.5], "900 K": [1.3, 1.3, 1.3, 1.5]}, "highest_power_factor_over_relaxation_time_1e10_W_per_m_K2_s": {"300 K": 9.5, "600 K": 29, "900 K": 48}, "doping_at_that_power_factor_per_cm3": {"300 K": 1e+20, "600 K": 5e+20, "900 K": 6e+20}, "seebeck_coefficient_at_that_power_factor_microvolt_per_K": {"300 K": -127, "600 K": -122, "900 K": -150}, "gap_of_these_bands_eV": 2.74}, "structure": {"cell": {"a": 6.095, "c": 14.709}, "sites": [["Ba", "6c", 0, 0, 0.2512], ["Bi", "3a", 0, 0, 0], ["Nb", "3b", 0, 0, 0.5], ["O", "18f", 0.0297, 0.4612, 0.2446]], "relaxed_in": "r²SCAN", "starting_structure": "a calculated one from the Materials Project"}, "ground_state": {"method": "r²SCAN", "program": "dft", "energy_above_hull_meV_per_atom": 22, "magnetic_order": "none"}, "notes_on_the_results": {"notes": ["The bands are r²SCAN's, corrected by a fit to HSE06's own levels at 51 k-points. Near the edges the fit misses a point that is left out of it by about 1 meV, on average.", "The bands have a gap of 2.74 eV, against a gap of 2.08 eV in r²SCAN with spin–orbit coupling.", "Within 0.3 eV of their bottom, the conduction bands have minima at the zone-boundary point k = (0.5, 0, 0.5) (3 valleys) and at the zone-boundary point k = (0, 0, 1.5) (one valley, 0.13 eV higher). Here k is in the reciprocal axes of the conventional cell. Valleys with a barrier of under 15 meV between them count as one.", "The remaining notes are on the crystal's structure and ground state.", "Without spin–orbit coupling, a wide gap in r²SCAN of an oxide of Bi is typically within about 10% of the measured edge of absorption."]}, "run_times": {"this_property": ["r²SCAN+SOC single point with band energies, 5 runs (10 atoms, 4×4×4 k-mesh): from 6 s (bands at 6 k-points) to 47 s (bands at 109 k-points) on 16 vCPUs, summing to 87 s.", "Gaussian-process model of a hybrid's correction to the bands, 3 runs: 1 to 2 s each on 4 vCPUs (AMD EPYC), summing to 4 s.", "HSE06+SOC single point with band energies, 2 runs (10 atoms, 3×3×3 k-mesh, light settings): 2.3 min (bands at 25 k-points) and 2.9 min (bands at 20 k-points) on 16 vCPUs (Intel Xeon).", "BoltzTraP2, band interpolation and Boltzmann transport (10 atoms, 5 bands, 234 irreducible k-points): 5 s on 4 vCPUs (AMD EPYC).", "BoltzTraP2, band interpolation and search for valleys (10 atoms, 5 bands, 234 irreducible k-points): 3 s on 4 vCPUs (AMD EPYC).", "Together these used 1.8 vCPU-hours."]}}